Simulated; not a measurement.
{"formula": "Tl3VO4", "space_group": "Imm2", "property": "elastic stiffness", "method": {"name": "r²SCAN, from the stresses under strains of about 1% with the atoms relaxed, at 0 K", "program": "dft", "known_error": "In our tests of r²SCAN on semiconductors and insulators without moments, the bulk modulus was typically 6% from the measured one (167 crystals), and the shear modulus 4%, mostly too high (57)."}, "notes": ["The constants are the independent ones, in Voigt's notation, with x along a and y in the plane of a and b.", "The first three moduli are a polycrystal's, as Hill's means of Reuss's and Voigt's bounds, and they give the sound speeds and the Debye temperature. The hydrostatic bulk modulus is a single crystal's, in the limit of zero pressure. The minimum conductivity is Cahill's estimate of what vibrations alone would carry in the same solid fully disordered, at high temperature, and isn't the crystal's.", "An elastically stable crystal can still have unstable vibrations.", "The values leave out spin–orbit coupling.", "The remaining notes are on the crystal's structure and ground state.", "A real form can lie above another if it is made at high pressure or temperature. DFT can also misrank two forms, as r²SCAN puts rutile above anatase, and hcp Co above bcc.", "In our tests on thirteen oxides of pentavalent V, the gap in r²SCAN was from 13% narrower than the measured one to 30% wider, and more often wider.", "With spin–orbit coupling a gap in r²SCAN is usually too narrow, so it needn't be nearer the real one than the gap without."], "values": {"bulk_modulus_GPa": 27.3, "shear_modulus_GPa": 11.2, "young_modulus_GPa": 29.6, "poisson_ratio": 0.32, "elastically_stable": true, "elastic_constants_GPa": {"C11": 66.7, "C12": 22.5, "C13": 17.4, "C22": 46.9, "C23": 18.1, "C33": 30.8, "C44": 9.7, "C55": 9.7, "C66": 10.2}, "density_g_per_cm3": 7.68, "hydrostatic_bulk_modulus_GPa": 25.7, "bulk_modulus_bounds_GPa": [25.7, 28.9], "shear_modulus_bounds_GPa": [10.8, 11.7], "universal_anisotropy_index": 0.55, "bulk_over_shear_modulus": 2.44, "young_moduli_along_x_y_z_GPa": [52.7, 33.6, 22.5], "linear_compressibilities_along_x_y_z_per_TPa": [5.61, 9.47, 23.7], "longitudinal_sound_speed_km_per_s": 2.35, "transverse_sound_speed_km_per_s": 1.21, "mean_sound_speed_km_per_s": 1.35, "debye_temperature_K": 149, "minimum_lattice_thermal_conductivity_W_per_m_K": 0.36}, "structure": {"cell": {"a": 5.881, "b": 8.235, "c": 6.497}, "sites": [["Tl", "2a", 0, 0, 0], ["Tl", "4d", 0, 0.2351, 0.4724], ["V", "2b", 0, 0.5, 0.9577], ["O", "4c", 0.2545, 0, 0.311], ["O", "4d", 0, 0.3289, 0.1058]], "relaxed_in": "r²SCAN", "starting_structure": "a calculated one from the Materials Project"}, "ground_state": {"method": "r²SCAN", "program": "dft", "energy_above_hull_meV_per_atom": 7, "magnetic_order": "none"}, "notes_on_the_results": {"notes": ["The remaining notes are on the crystal's structure and ground state.", "The crystal lies 7 meV per atom above another structure of this formula, one from our own calculations in space group P6_3."]}, "run_times": {"this_property": ["r²SCAN relaxation in a fixed cell for the elastic constants, 6 runs (8 atoms, 5×5×5 k-mesh): from 12 s (5 steps) to 19 s (7 steps) on 16 vCPUs (AMD EPYC), summing to 93 s.", "r²SCAN relaxation in a fixed cell for the elastic constants (8 atoms, 5×5×5 k-mesh, 1 step): 14 s on 4 vCPUs (AMD EPYC).", "Together these used 26 vCPU-minutes."]}}